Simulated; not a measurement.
{"formula": "CrCo5Ga4", "space_group": "P4/mmm", "property": "magnetocrystalline anisotropy and orbital moments", "method": {"name": "r²SCAN with spin–orbit coupling, in the projected form, by second variation, summed by tetrahedra", "program": "dft", "known_error": "On 20 ferromagnetic metals in our tests, given their measured structures and orders, it had the measured easy direction for 16 and the anisotropy constant within a factor of two for 10, but another order can reverse its sign. r²SCAN has no unique form for spins that can tilt. On 60 random magnets with small cells, in the DFT code but with smearing, older PAW data and coarser k-meshes, the spin–orbit part in its multicollinear form, which we trust less, differed from the projected form's by a median of 21%, and had the other sign for 6. In the projected form, second variation came within 10% of self-consistent runs for 56 of the 58 of those that had both."}, "notes": ["These values belong to the calculated collinear order, which may well not be the real one, and another order would have others.", "The anisotropy field is 2K/M, the magnetic hardness is √(K/μ₀M²), and the bound on the energy product is for a coercivity as large as that field.", "The anisotropy is for 0 K, and includes the dipolar energy. We haven't tested the orbital moments against measurements.", "An element's sites are numbered as they come in the structure.", "The remaining notes are on the crystal's structure and ground state.", "r²SCAN puts the magnetic metals Cr, Fe and Co too low in energy beside many of their compounds, so one that has been made can seem unstable, most of all where that element is among its competing phases.", "r²SCAN can give a metal moments that are too large, or that the real one lacks, and can choose the wrong order."], "caution": "The crystal's structure or ground state is in some doubt; see the notes after the results.", "values": {"anisotropy_constant_MJ_per_m3": 0.19, "anisotropy_energy_meV_per_magnetic_atom": 0.034, "easy_axis": "c", "direction_is_clear_of_the_k_point_error": true, "anisotropy_field_T": 1.1, "magnetic_hardness_parameter": 1.18, "bound_on_the_energy_product_kJ_per_m3": 34, "spin_magnetisation_T": 0.41, "orbital_moments_μB": {"spins along c": {"Cr": -0.006, "Co1": 0.018, "Co2": 0.032, "Co3": 0.013}, "spins along a": {"Cr": -0.001, "Co1": 0.023, "Co2": 0.036, "Co3": 0.008}}}, "structure": {"cell": {"a": 2.849, "c": 14.284}, "sites": [["Cr", "1a", 0, 0, 0], ["Co", "1d", 0.5, 0.5, 0.5], ["Co", "2h", 0.5, 0.5, 0.0983], ["Co", "2h", 0.5, 0.5, 0.3012], ["Ga", "2g", 0, 0, 0.1975], ["Ga", "2g", 0, 0, 0.4005]], "relaxed_in": "r²SCAN", "starting_structure": "a calculated one from the Alexandria database"}, "ground_state": {"method": "r²SCAN", "program": "dft", "energy_above_hull_meV_per_atom": 30, "magnetic_order": "ferromagnetic", "kind_of_order_is_decided_in_this_method": false}, "notes_on_the_results": {"notes": ["Spin–orbit coupling is added to the collinear state by second variation. In r²SCAN the spin moments within atomic spheres are Cr 1.74, Co1 0.64, Co2 1.22, Co3 −0.25 μB. The magnetic atoms are taken to be those of Cr, Co1 and Co2.", "The easy axis is c. Spins at right angles to it, along a, cost 0.0338 meV per magnetic atom more, so K = 0.187 MJ/m³, to within about 0.021 from the k-points and how they are summed.", "In meV per magnetic atom, the energy along a less that along c is made of +0.060 from spin–orbit coupling in second variation with smearing, +0.001 from removing the smearing and −0.027 from the dipolar fields between the atoms (without a sample's shape). Half the change in each element's spin–orbit energy is Cr +0.020, Co +0.033, Ga +0.007. That splits what two elements cause together equally between them, and would add up to the first part if second order were exact.", "Orbital moments are means over a site's atoms, projected on orthogonalised (Löwdin) atomic orbitals, in second variation, and positive where parallel to the atom's spin.", "The dipolar part is summed over the spin density of the run without spin–orbit coupling. It leaves out each atom's field on itself, taking an atom to be all the points that lie nearest to it. With touching spheres as the atoms, it would be −0.026 meV per magnetic atom, in place of −0.027.", "In its projected form, r²SCAN sees the spin density only along the direction that is being tested, so a tilt of the spins away from that direction has no exchange field.", "The finest k-mesh has 4,056 points. The directions' energies are summed on it by tetrahedra, which have no smearing but converge more slowly with the k-mesh. The density, the spin and orbital moments and the elements' shares have a Gaussian smearing of 0.1 eV. The PAW data and the cutoff, of 561 eV, are the defaults of the DFT code.", "The remaining notes are on the crystal's structure and ground state.", "The magnetic order is undecided, since the lowest states are too close to rank with confidence."]}, "run_times": {"this_property": ["r²SCAN single point (10 atoms, 507 k-points, spin-polarised): 41 s on 4 vCPUs (Intel Xeon).", "NumPy and SciPy, dipolar sum over the spin density: 5 s on 4 vCPUs (Intel Xeon).", "r²SCAN single point with force-theorem magnetic anisotropy, continued from the converged state (10 atoms, 507 k-points, 4,056-point k-mesh for the non-self-consistent bands, spin-polarised): 5.7 min on 4 vCPUs (Intel Xeon).", "Together these used 26 vCPU-minutes."]}}